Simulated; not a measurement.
{"formula": "CaPd3V4O12", "space_group": "Im-3", "property": "surface energy and work function", "of": {"face": "(2 1 1)", "terminations": ["O, with CaV (out of CaPdV2) at 0.23 Å, O at 0.45 Å, O at 0.56 Å and O at 1.25 Å beneath it as cut", "O, with PdV (out of CaPdV2) at 0.69 Å and O at 1.02 Å beneath it as cut"]}, "method": {"name": "r²SCAN on a slab", "program": "dft", "known_error": "In our r²SCAN tests on four faces of Fe and Ni, work functions were 0.25 to 1.0 eV too low, and Fe's mean surface energy matched measurement; other magnets' are untested."}, "notes": ["The slab was started in the crystal's magnetic order, and no other was tried at the face.", "The surface stress is rough: in our test on one face of a metal, it went from 0.8 to 1.9 N/m with the mesh and the thickness.", "The moments are sizes, for each element's outermost atoms, however deep those lie. Each is within a sphere whose radius is about 0.4 of its atom's shortest bond, so a change in that bond at the face changes the value by that alone.", "The cut isn't flat, but goes round some atoms.", "The cut breaks 12.0 V–O (1.94 Å), 9.0 Ca–O (2.56 Å) and 3.0 Pd–O (2.04 Å) bonds per nm², besides 9.0 Pd–O (2.79 Å) contacts, for the two new faces together.", "The slab's two sides differ, so its energy and stress are their means, and any pair of numbers is in the order of the terminations.", "The slab's atoms weren't shaken in DFT, so any distortion that orders the orbitals at the face may have been missed. In our tests with a U on six faces whose ions have a choice of orbitals, shaking lowered two surface energies, by 12 and 23%.", "The slab is bare and stoichiometric. A learned potential (PET-OMat) chose its cut and starting positions, from which r²SCAN relaxed it, with its middle held. A reconstruction may have been missed, and no other thickness was tried.", "The remaining notes are on the crystal's structure and ground state.", "The measured crystal that matches it was made under high pressure, and may be only metastable at normal pressure.", "Without a U, r²SCAN can turn an insulating oxide or halide with moments into a metal.", "r²SCAN can give a metal moments that are too large, or that the real one lacks, and can choose the wrong order."], "caution": "Some of these results are doubtful; see the notes after them.", "values": {"mean_surface_energy_J_per_m2": 0.84, "work_function_eV": [4.88, 5.33], "mean_tensile_surface_stress_averaged_over_directions_N_per_m": -0.8, "outer_atoms_move_out_from_slab_middle_A": [{"O": 0.29}, {"O": 0.37}], "moment_within_spheres_of_topmost_atoms_μB": [{"V": 0.02}, {"V": 0.08}], "their_moment_within_spheres_in_the_crystal_μB": [{"V": 0.88}, {"V": 0.88}]}, "structure": {"cell": {"a": 7.389}, "sites": [["Ca", "2a", 0, 0, 0], ["Pd", "6b", 0, 0.5, 0.5], ["V", "8c", 0.25, 0.25, 0.25], ["O", "24g", 0, 0.1844, 0.2937]], "relaxed_in": "r²SCAN", "starting_structure": "a measured one from the Crystallography Open Database", "slab": {"atoms": 80, "thickness_A": 12.1, "surface_cell": {"a": 6.4, "b": 10.45, "gamma": 90.0}}}, "ground_state": {"method": "r²SCAN", "program": "dft", "energy_above_hull_meV_per_atom": 145, "magnetic_order": "ferromagnetic"}, "notes_on_the_results": {"notes": ["Relaxing forms new Pd–O bonds of 2.14 Å in place of severed ones.", "It moves O atoms by up to 1.5 Å, so the values are of a face that has rearranged, and may no longer end as it was cut.", "In r²SCAN+U (U = 1 eV on V) the crystal is a metal. Here it's relaxed and cut without the U, which our slabs keep only for closed shells, or for magnets with a clear gap. The slab's d or f electrons may still have settled in other orbitals than the crystal's, which isn't checked directly.", "Another cut of this face gives 0.87 J/m², as the mean of its two sides.", "The remaining notes are on the crystal's structure and ground state.", "The V ions lie on a symmetry axis and, by a rough count from the net moment, may have their d level partly filled, and no run started from a Jahn–Teller distortion that alternates from ion to ion. So r²SCAN could have missed a gap that needs such a distortion, or an order of the orbitals or charges."]}, "run_times": {"this_property": ["The learned potential PET-OMat, first guess at the structure, which DFT may not use (20 atoms): 8 s on 4 vCPUs (Intel Xeon).", "The learned potential PET-OMat, screening and relaxations of candidate slabs, 4 runs: from 99 s (at most 96 atoms, 1 face) to 5.0 min (at most 148 atoms, 4 faces) on 16 vCPUs (AMD EPYC), summing to 14 min.", "r²SCAN relaxation in a fixed cell, 4 runs (spin-polarised, cell with vacuum): from 2.4 min (40 atoms, 36 k-points, 6 steps) to 16 min (60 atoms, 25 k-points, 19 steps) on 16 vCPUs, summing to 39 min.", "r²SCAN single point, 7 runs (spin-polarised): from 2.0 min (40 atoms, 81 k-points, cell with vacuum) to 17 min (80 atoms, 54 k-points, cell with vacuum) on 16 vCPUs, summing to 46 min.", "Together these used 26 vCPU-hours.", "These runs were for 4 cuts of its faces together."]}}